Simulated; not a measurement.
{"formula": "CaLaFeMoO6", "space_group": "Pc", "property": "effective masses", "method": {"name": "r²SCAN+U without spin–orbit coupling or phonons, as the bare bands' conductivity masses, averaged over each edge's carriers at 300 K", "program": "The DFT code and BoltzTraP2 26.3.1"}, "notes": ["A carrier's mass is the harmonic mean over directions.", "The distance to the next band is the least at one k-point, among the states within 0.1 eV of the edge.", "A density-of-states mass is that of one band with both spins which would hold as many carriers.", "The moments are held in their order, which a real crystal may have lost at 300 K. Another order, even of nearly the same energy, can halve or double a heavy mass.", "These masses can depend strongly on the U, and with the same U two codes differed by a quarter in one of our tests. Real carriers in such a crystal may hop as small polarons, which are left out.", "Coordinates of k are in the reciprocal axes of the conventional cell.", "The remaining notes are on the crystal's structure and ground state.", "The gap in r²SCAN+U may be too narrow, but a U on Mo or W can also open a gap in a crystal that is really a metal.", "r²SCAN+U can choose the wrong magnetic order, or give one to a crystal that really has none."], "caution": "Some of these results are doubtful; see the notes after them.", "values": {"electron_mass_mₑ": 4.7, "electron_masses_by_direction_mₑ": {"at 4° from c": 3.5, "along b": 5.3, "at 4° from the normal to the bc plane": 6.1}, "electron_density_of_states_mass_mₑ": 2.8, "effective_density_of_conduction_states_at_300_K_per_cm3": 1.2e+20, "conduction_bottom_at": "Γ", "distance_to_the_next_conduction_band_of_its_spin_eV": 0.0, "distance_to_the_conduction_bottom_of_the_other_spin_eV": 1.27, "hole_mass_mₑ": 3.8, "hole_masses_by_direction_mₑ": {"along b": 2.5, "at 3° from a": 2.8, "at 3° from the normal to the ab plane": 20}, "hole_density_of_states_mass_mₑ": 3.9, "effective_density_of_valence_states_at_300_K_per_cm3": 1.9e+20, "valence_top_at": "near k = (0.5, 0.4, 0)", "distance_to_the_next_valence_band_of_its_spin_eV": 0.0, "distance_to_the_valence_top_of_the_other_spin_eV": 1.22}, "structure": {"cell": {"a": 5.534, "b": 5.641, "c": 9.513, "beta": 124.9}, "sites": [["Ca", "2a", 0, 0.2004, 0], ["La", "2a", 0.4712, 0.2892, 0.4962], ["Fe", "2a", 0.2345, 0.2504, 0.7492], ["Mo", "2a", 0.7338, 0.2493, 0.2478], ["O", "2a", 0.0776, 0.0343, 0.2958], ["O", "2a", 0.3837, 0.4596, 0.1993], ["O", "2a", 0.4875, 0.0373, 0.7067], ["O", "2a", 0.578, 0.2699, 1.0005], ["O", "2a", 0.9038, 0.2242, 0.498], ["O", "2a", 0.9796, 0.4588, 0.7949]], "relaxed_in": "r²SCAN+U (U = 2.5 eV on Fe and 2.7 eV on Mo)", "starting_structure": "a calculated one from the Materials Project"}, "ground_state": {"method": "r²SCAN+U", "program": "dft", "energy_above_hull_meV_per_atom": 17, "magnetic_order": "ferrimagnetic"}, "notes_on_the_results": {"on_the_method": {"known_error": "We have no test on magnets or on bands as narrow as its electrons' and holes', whose masses depend strongly on the functional and the U, and whose real carriers often hop as small polarons."}}, "run_times": {"this_property": ["r²SCAN+U single point with band energies, 6 runs (20 atoms, 150 k-points, spin-polarised): from 29 s (bands at 1 k-point) to 1.7 min (bands at 320 k-points) on 16 vCPUs (AMD EPYC), summing to 7.4 min.", "BoltzTraP2, band interpolation and Boltzmann transport (20 atoms, 8 bands, 574 irreducible k-points): 8 s on 4 vCPUs (AMD EPYC).", "Together these used 2.0 vCPU-hours."]}}